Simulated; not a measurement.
{"formula": "Hf2Ru3Sn", "space_group": "P4/mmm", "property": "optical response and colour of a metal", "method": {"name": "r²SCAN", "program": "dft", "known_error": "In our tests on 21 metals, its reflectance near 633 nm missed the measured one by 4 percentage points in the median, but by 19 to 28 in copper, TiN and AuAl₂, and in an earlier test by 38 in VN."}, "notes": ["The spectrum is that of independent particles, without local fields or spin–orbit coupling. The free electrons' damping isn't calculated, but taken as 0.1 eV. The transitions between bands are smeared by 0.1 eV, and their lifetimes, which would smooth peaks and dips, are left out.", "A reflectance is a flat surface's at normal incidence, and the colour is that of its mirror reflection in daylight. They and ε are means over polarisations. The film is free-standing and has that mean ε, and the sunlight is AM1.5G. The sphere is far smaller than the wavelength, and a value for a range is a mean over photon energy. The dip is the lowest clear local minimum from 390 to 750 nm, and its place is only rough.", "The lowest plasmon is taken as the first energy at which ε₁ rises through zero with an ε₂ under 2, or under 5 if that zero is sharp. The strongest peak of energy loss can lie far higher. Over 8 eV ε₁ often grazes zero, so the plasmon can be many eV wide, and another zero could have counted. Its energy hasn't been tested against measurement."], "structure": {"cell": {"a": 3.242, "c": 9.534}, "sites": [["Hf", "2g", 0, 0, 0.1696], ["Ru", "1c", 0.5, 0.5, 0], ["Ru", "2h", 0.5, 0.5, 0.3341], ["Sn", "1b", 0, 0, 0.5]], "relaxed_in": "r²SCAN", "starting_structure": "a calculated one from the Alexandria database"}, "values": {"unscreened_plasma_energy_of_free_electrons_eV": 2.14, "least_unscreened_plasma_energy_over_polarisations_eV": 0.66, "polarisation_of_plasmon_and_onset": "across c", "lowest_plasmon_eV": 16.01, "interband_onset_eV": null, "reflectance_percent": {"450 nm": 50, "550 nm": 46, "633 nm": 48, "650 nm": 49}, "permittivity_at_633_nm": {"ε1": 11, "ε2": 19}, "dip_in_reflectance": {"wavelength_nm": 570, "reflectance_percent": 46}, "interband_ε2": {"0.5 eV": 19, "0.75 eV": 19, "1 eV": 23, "1.25 eV": 25, "1.5 eV": 24, "2 eV": 18, "3 eV": 20, "5 eV": 12}, "colour_CIELAB": {"L*": 74, "a*": 1, "b*": -3, "C*": 3}, "sunlight_absorbed_by_an_opaque_piece_percent": 50, "daylight_through_a_10_nm_film_percent": 23, "width_of_hyperbolic_range_eV": 0.0, "absorption_of_a_small_sphere_in_water_um2_per_um3": {"400 to 700 nm": 8.4, "700 to 1350 nm": 3.5}, "mean_interband_ε2_from_800_to_2500_nm": 22}, "ground_state": {"method": "r²SCAN", "program": "dft", "energy_above_hull_meV_per_atom": 92, "magnetic_order": "none"}, "notes_on_the_results": {"notes": ["The free electrons' plasma energy is 2.14 eV (2.6 across c and 0.7 along c). The plasmon is given for light polarised across c, where the crystal conducts best. That polarisation's ε₁ first rises through zero at 0.42 eV, but with an ε₂ of 33 that is too damped to count as a plasmon. The lowest zero that is sharp, or has little loss, is the plasmon at 16.01 eV.", "Up to 8 eV, the mean ε₂ of the transitions between bands has local peaks of 25 at 1.3 eV and 21 at 2.7 eV. For light polarised across c, the ε₂ of the transitions between bands is already over 1 at 0.3 eV, the lowest energy that is looked at, so no onset is given. A clear window, in which it stays under 1 just above the plasmon, is looked for only where the plasmon lies under 5 eV.", "At 633 nm, depending on the polarisation, it reflects 47% across c and 50% along c, a contrast of 4 points by the unrounded values.", "The absorption of a small sphere of it in water has no strong, clear peak between 0.5 and 5 eV, but rises to 42 μm² per μm³ by 5 eV. The sphere's plasmon needs ε₁ near −3.5 and a small ε₂.", "From 4.80 eV to 5.37 eV, ε₁ is negative for one polarisation and positive for another, and that is the widest of several such stretches. But to count as hyperbolic it has to be larger in size than ε₂ in both, and no such range is 0.05 eV wide. Within that stretch it comes nearest at 5.08 eV, where ε is 1.5 + 12i across c and −1.4 + 12i along c."]}, "run_times": {"this_property": ["r²SCAN single point with independent-particle optics (6 atoms, 588 k-points, 147-point k-mesh for the optics, 114 bands, k·p interpolation between the k-points): 90 s on 4 vCPUs (Intel Xeon)."]}}